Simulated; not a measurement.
{"formula": "SnVF4", "space_group": "C2/c", "property": "refractive index and optical absorption", "method": {"name": "r²SCAN+U by independent particles, moved to HSE06's gap, without excitons, local fields, phonons or spin–orbit coupling", "program": "dft", "known_error": "We have no test on magnets, and in our tests on 54 other crystals with direct gaps over 1.2 eV, it missed the refractive index measured below the gap by 3% on average."}, "notes": ["In a magnet one shift for all transitions is crude, and those within an ion's own shell, which colour many such crystals, are missing.", "HSE06 can hold up moments and open a false gap in a compound that is really a metal, as many with one d electron or a mixed valence are.", "The onsets share the error of HSE06's gap. In our tests on 44 magnetic insulators of 3d metals, HSE06 missed the measured gap, mostly an edge of absorption, by 0.7 eV on average, and was usually too wide.", "Coordinates of k are in the reciprocal axes of the conventional cell.", "The remaining notes are on the crystal's structure and ground state.", "In our tests on five chlorides and bromides, the gap in r²SCAN with a U was up to 1.5 eV too narrow. We have tested no fluoride, whose gap may be several eV too narrow.", "r²SCAN+U can choose the wrong magnetic order, or give one to a crystal that really has none."], "values": {"refractive_index_at_long_wavelengths": 1.76, "electronic_permittivity": 3.11, "refractive_index_at_589_nm": 1.84, "refractive_index_at_589_nm_by_polarisation": {"along b": 1.82, "at 59° from c": 1.83, "at 24° from a": 1.86}, "birefringence_at_long_wavelengths": 0.026, "birefringence_at_589_nm": 0.036, "abbe_number": null, "onset_of_direct_absorption_at_1_per_μm_eV": 2.34, "onset_above_band_gap_eV": 0.27, "onset_of_direct_absorption_at_10_per_μm_eV": 5.5, "direct_absorption_at_589_nm_per_μm": 0, "efficiency_of_an_ideal_solar_cell_0.5_μm_thick_by_direct_absorption_percent": 12.7}, "structure": {"cell": {"a": 7.306, "b": 11.229, "c": 5.229, "beta": 125.08}, "sites": [["Sn", "4e", 0, 0.1496, 0.25], ["V", "4e", 0, 0.5784, 0.25], ["F", "8f", 0.1511, 0.2871, 0.6437], ["F", "8f", 0.1977, 0.451, 0.2267]], "relaxed_in": "r²SCAN+U (U = 1 eV on V)", "starting_structure": "a calculated one from the Alexandria database"}, "ground_state": {"method": "r²SCAN+U", "program": "dft", "energy_above_hull_meV_per_atom": 106, "magnetic_order": "antiferromagnetic"}, "notes_on_the_results": {"notes": ["Every transition is moved up by 0.90 eV, which makes the least direct gap 2.14 eV, as in HSE06. The band gap in HSE06 is 2.06 eV, and without phonons nothing is absorbed between the two.", "The transition across r²SCAN+U's least direct gap, at a point near k = (0.51, 0.01, −0.56), is forbidden or nearly so: its Kane energy 2|p|²/m is under 0.01 eV. No transition at that point up to 3.0 eV higher has a mean Kane energy of 1 eV.", "Some polarisation reaches 1 per μm at 2.27 eV, and at 2.63 eV all of them do, a spread of 0.36 eV. The first polarisation lies along b and the last at 54° from c, 90° apart.", "Up to 9 eV, the mean ε₂, smoothed, has peaks of 0.39 at 3.3 eV, 4.5 at 5.9 eV and 3.0 at 7.0 eV.", "The mean index rises by 0.0401 from 656 to 486 nm, for an Abbe number of 20.9, which doesn't count, since the crystal absorbs at or near those wavelengths.", "Sunlight (AM1.5G) offers 13.2 mA/cm² above the band gap of 2.06 eV, of which a film 500 nm thick on a mirror, with no reflection at its front, absorbs 7.9 by direct transitions. With only the radiative loss of a perfect absorber with that gap, a film's efficiency would be 12.7%."]}, "run_times": {"this_property": ["HSE06 single point with band energies (12 atoms, 45 k-points, bands at 7 k-points, spin-polarised): 62 s on 16 vCPUs (AMD EPYC).", "r²SCAN+U single point with independent-particle optics, 2 runs (12 atoms, 224 k-points, spin-polarised): 41 s (1 k-point for the optics, 27 empty bands) and 6.2 min (48 empty bands) on 16 vCPUs (AMD EPYC).", "Together these used 2.1 vCPU-hours."]}}